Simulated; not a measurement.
{"formula": "K2Ca3Si3O10", "space_group": "C2/c", "property": "spin–orbit splittings at the band edges", "method": {"name": "r²SCAN with spin–orbit coupling", "program": "dft", "known_error": "In our tests on 11 semiconductors with no atom heavier than tellurium, r²SCAN's split-off energies were typically 5% under the measured ones (in Carrier and Wei, arXiv:cond-mat/0403409), while its gaps are usually too narrow, and its spin splittings have had only one test against measurement (Sakano et al., arXiv:1205.3005)."}, "notes": ["The bands, and so the gap, were made self-consistent with spin–orbit coupling, with no atom moved.", "The crystal has an inversion, which with time reversal keeps every level twofold, so no band's spins are split.", "Coordinates of k are in the reciprocal axes of the conventional cell.", "The remaining notes are on the crystal's structure and ground state.", "The gap in r²SCAN is typically 20 to 30% too narrow, by our tests."], "structure": {"cell": {"a": 10.35, "b": 10.584, "c": 9.818, "beta": 118.19}, "sites": [["K", "8f", 0.1462, 0.124, 0.0111], ["Ca", "4e", 0, 0.1309, 0.25], ["Ca", "8f", 0.1077, 0.3812, 0.4842], ["Si", "4e", 0, 0.6596, 0.25], ["Si", "8f", 0.2168, 0.1366, 0.7094], ["O", "8f", 0.0586, 0.4157, 0.9088], ["O", "8f", 0.1169, 0.3141, 0.2237], ["O", "8f", 0.1312, 0.2461, 0.7601], ["O", "8f", 0.1431, 0.1437, 0.52], ["O", "8f", 0.1893, 0.0022, 0.7697]], "relaxed_in": "r²SCAN", "starting_structure": "a calculated one from the Materials Project"}, "values": {"r²SCAN_gap_without_the_coupling_eV": 5.69, "r²SCAN_gap_with_the_coupling_eV": 5.69, "valence_top_at": "zone-boundary point k = (0, 1, 0)", "conduction_bottom_at": "Γ", "valence_spin_splitting_meV": 0, "valence_spin_splitting_coefficient_α_eV_Å": 0, "conduction_spin_splitting_meV": 0, "conduction_spin_splitting_coefficient_α_eV_Å": 0}, "ground_state": {"method": "r²SCAN", "program": "dft", "energy_above_hull_meV_per_atom": 0, "magnetic_order": "none"}, "notes_on_the_results": {"notes": ["Without the coupling, neither edge is a threefold level that lies clear of the other bands, so no split-off energy is given."]}, "run_times": {"this_property": ["r²SCAN+SOC single point with band energies (36 atoms, 3×3×3 k-mesh, with a search for the band edges over many further k-points): 29 s on 16 vCPUs (AMD EPYC)."]}}